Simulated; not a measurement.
{"fragment": "MoO(OH)Cl2", "formula": "MoHO2Cl2", "face": "β-Mo₂N(001)", "about": "Part of a network of reactions for the thermal atomic layer deposition of Mo2N on itself. The slab was cut from the crystal at rev-vdW-DF2's lattice (a = 4.244, c = 7.987 Å), and is 10.3 Å thick, with its lowest 67% of atoms held and Mo and N outermost. In rev-vdW-DF2 it had the lowest surface energy of 12 endings with the film's own formula, of 8 low-index faces that aren't polar, each in its smallest cell. In rev-vdW-DF2's tests of this slab with Cl, CO and an adatom, a finer k-mesh than the energies' moved an energy of adsorption by up to 0.03 eV (1.3%), a wider cell (where the site was the same) by 0.01 eV (0.4%), and more held layers by 0.01 eV (0.6%), where the percentages are of those energies' mean size. In rev-vdW-DF2 3.5% of the bulk crystal's phonon modes are imaginary, down to 125i cm⁻¹, so it may distort, though this slab didn't. By that functional's static energies this ending would take up more N wherever the film is stable, so a lone fragment here binds to a face that would probably be partly covered. Vibrations are taken on a rigid slab, so by the reduced mass the stretch of a bond to one of its N, other than H's, can be a quarter or more too low. The film is taken to be this form of the crystal, though it may grow in another, or be amorphous.", "method": "Plane-wave PAW DFT. rev-vdW-DF2 made the structures and vibrations, from starts that learned potentials proposed, and r²SCAN+rVV10, optB88-vdW and RPBE are single points on those structures. optB88-vdW is close kin to rev-vdW-DF2, so their agreement shows little, and RPBE has no dispersion, so it binds large fragments too weakly. A star marks what is adsorbed. Each fragment is alone in its cell on a clean face, where a film that grows is crowded and rough. Energies are electronic, with no zero-point energy unless they say so. The slab is Mo72N36, with its lowest 72 atoms held, in a cell of 1.08 nm² by 25 Å, with a dipole correction. Its k-mesh is 2×2 shifted for structures and 3×3 shifted for energies, which are extrapolated from a Gaussian smearing of 0.2 eV. Each energy had a search for lower electronic states. rev-vdW-DF2's also tested for a magnet, and the other methods have spin only where it found one. Free molecules and solids were relaxed in rev-vdW-DF2 too, in cells and meshes of their own, and each method has one cutoff for them and the slab. Atoms count as bonded within 1.22 times the sum of their covalent radii plus 0.1 Å, and hollows of different stacking aren't told apart. Wavenumbers are with the slab held still, so by the reduced mass the stretch of a bond to one of its atoms is too low, by up to about half where that atom is much the lighter.", "search": "The learned potential PET-MAD relaxed 112 starts, which were made by docking it at random sites. It then tried 96 changes to the lowest. Another learned potential relaxed 144 more starts. DFT relaxed 2 of the proposed structures.", "known_errors": ["Against 9 binding energies of H, O and small molecules on Ru, Rh and Ir, derived from measurements, the mean absolute error was 0.33 eV (29% of the mean size) in rev-vdW-DF2, 0.49 (43%) in r²SCAN+rVV10, 0.33 (29%) in optB88-vdW and 0.29 (25%) in RPBE. In rev-vdW-DF2, all of them were too strong. RPBE's error is mostly that of NH₃ and two alkanes, which it binds too weakly or not at all. In rev-vdW-DF2, 7 differences between them of over 0.2 eV (0.61 on average) were 25% off, and 100% had the right sign. So rev-vdW-DF2 missed our pass mark (0.2 eV and 25%, with differences under 50% off and 85% right in sign). Trends between faces are barely tested. No measured case had a halogen, a precursor or a large ligand, or was on Mo or a compound.", "In all 26 whole reactions that were checked against tabulated enthalpies (of metal halides, carbonyls and RuO₄), all four methods put the way from the gaseous precursor to the film too far uphill, by a mean 1.6 to 1.9 eV a molecule (47% to 57% of the mean size). Their spread doesn't show this error, and how it's shared among the steps is unknown.", "A random 75 early fragments were searched again, about three times as hard and from another seed. In rev-vdW-DF2 that found a state over 0.1 eV lower (3% of a mean formation energy) in 6 of them, by at most 0.8 eV. The larger ones among them had had about 50 to 65 starts on PET-MAD, where later ones have 112."], "first_starts_that_became_something_else_on_PET-MAD": {"MoO(OH)Cl* + Cl*": 34, "MoO(OH)* + 2 Cl*": 5, "MoOCl2* + OH*": 2, "Mo(OH)Cl* + Cl* + O*": 1}, "formation_energy_eV": {"reaction": "Mo(solid) + 2 HCl(g) + 2 H2O(g) → MoO(OH)Cl2* + 2.5 H2(g)", "rev-vdW-DF2": -5.81, "r²SCAN+rVV10": -6.26, "optB88-vdW": -6.13, "RPBE": -4.05, "range": "2.21 eV, 40% of their mean size (0.45 eV without RPBE)", "signs": "agree"}, "in_rev-vdW-DF2": {"bonded": "Mo to 4 Mo; Cl to 1 Mo (×2); O to 1 Mo (×2)", "bonds_to_the_slab_Å": {"Mo1–Mo(s)": [2.78, 2.81, 2.82, 2.96], "Cl2–Mo(s)": [2.51], "Cl3–Mo(s)": [2.48], "O4–Mo(s)": [2.1], "O6–Mo(s)": [2.01]}, "own_bonds_Å": {"Mo1–Cl2": 2.49, "Mo1–Cl3": 2.44, "Mo1–O4": 2.06, "O4–H5": 0.98, "Mo1–O6": 1.82}, "bader_charge_e": -1.31, "bader_charges_e": {"Mo1": 1.32, "Cl2": -0.6, "Cl3": -0.56, "O4": -1.12, "H5": 0.56, "O6": -0.91}, "work_function_eV": {"clean": 4.15, "with_it": 4.33}, "d_band_centre_of_the_bonded_atoms_when_clean_eV": -0.3, "largest_move_of_a_slab_atom_Å": 0.13, "wavenumbers_cm-1": "89 97 114 150 181 193 203 218 266 285 297 388 418 489 649 703 768 3594", "poses_and_their_eV_above_it_on_the_structures_mesh": [["Mo to 4 Mo; Cl to 1 Mo (×2); O to 1 Mo (×2)", 0.0], ["Mo to 4 Mo; Cl to 1 Mo (×2); O to 1 Mo (×2)", 0.32]], "structure_Å": "Mo1 0.00 0.00 1.72; Cl2 -1.76 -1.67 2.27; Cl3 1.60 -1.76 2.24; O4 -1.54 1.35 1.90; H5 -2.35 0.94 2.27; O6 1.27 1.30 1.76; Mo(s) 1.38 1.40 -0.25; Mo(s) -1.59 -1.56 -0.23; Mo(s) 1.33 -1.55 -0.21; Mo(s) -1.56 1.36 -0.20"}, "run_times": ["a search for a fragment's poses with the learned potential PET-MAD (114 atoms): 1,601 s on 16 vCPUs (AMD EPYC).", "relaxations with a learned potential, and not DFT (114 atoms): 24 s on one shared H100.", "rev-vdW-DF2 relaxation of a slab, 3 runs (108 to 114 atoms): 56 to 190 s each on 16 vCPUs (AMD EPYC).", "rev-vdW-DF2 single point on a slab, with a search for lower electronic states, 3 runs (108 to 114 atoms): 35 to 867 s each on 16 vCPUs (AMD EPYC, Intel Xeon).", "r²SCAN+rVV10 single point on a slab, with a search for lower electronic states, 2 runs (108 to 114 atoms): 332 to 433 s each on 16 vCPUs (Intel Xeon).", "optB88-vdW single point on a slab, with a search for lower electronic states, 2 runs (108 to 114 atoms): 80 to 247 s each on 16 vCPUs (AMD EPYC, Intel Xeon).", "RPBE single point on a slab, with a search for lower electronic states, 2 runs (108 to 114 atoms): 168 to 180 s each on 16 vCPUs (Intel Xeon).", "rev-vdW-DF2 force constants of an adsorbate by finite differences in the DFT code (114 atoms): 800 s on 16 vCPUs (AMD EPYC)."]}